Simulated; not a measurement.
{"formula": "CdS", "space_group": "P6_3mc", "property": "the elastic constants, and the bulk, shear and Young's moduli, in a hybrid", "method": {"name": "small strains in a hybrid, starting from the crystal as relaxed in PBE0", "program": "dft", "run_in": "PBE0", "as_run": ["The DFT code strained the relaxed crystal in PBE0. Its stresses are corrected for a coarse k-mesh by runs of r²SCAN."], "in_general": "The crystal is strained slightly along each independent direction, in the hybrid that relaxed it and its own magnetic order. Each cell's atoms are relaxed on a coarse k-mesh, and r²SCAN's change of stress on a fine one corrects for that, except in a magnetic or correlated insulator, or where a strain nearly closes r²SCAN's gap. The moduli are Hill's means at 0 K. The DFT code relaxes the crystal and each strained cell's atoms, and gives the stresses. Our own scripts combine them and fit the constants."}, "notes": ["The DFT code strained the relaxed crystal in PBE0. Its stresses are corrected for a coarse k-mesh by runs of r²SCAN."], "structure": {"cell": {"a": 4.167, "c": 6.768}, "sites": [["Cd", "2b", "1/3", "2/3", 0], ["S", "2b", "1/3", "2/3", 0.3771]], "relaxed_in": "PBE0", "starting_structure": "a measured one from the Crystallography Open Database"}, "values": {"bulk_modulus_in_GPa": 60, "shear_modulus_in_GPa": 18, "Young's_modulus_in_GPa": 50}, "notes_on_the_results": {"notes": ["Elastic constants in GPa (atoms relaxed under strains of about 1%, x along a and y in the plane of a and b): C₁₁ = 86.2, C₁₂ = 50.3, C₁₃ = 43.1, C₃₃ = 93.9, C₄₄ = 16.2.", "A polycrystal, by Hill's mean: bulk modulus 59.9 GPa, shear modulus 18.5 GPa, Young's modulus 50.3 GPa, Poisson's ratio 0.36.", "Held at the hybrid's lattice and not its own, and with its atoms relaxed, r²SCAN gives a bulk modulus of 59.9 GPa and a shear modulus of 17.0 GPa."]}, "run_times": {"this_calculation": ["r²SCAN relaxation in a fixed cell for the elastic constants, 5 runs (4 atoms, 245 k-points): from 5 s (1 step) to 21 s (3 steps) on 4 vCPUs (AMD EPYC), summing to 62 s.", "PBE0 relaxation in a fixed cell for the elastic constants, 4 runs (4 atoms, 75 k-points, 2 steps): 11 to 75 s each on 16 vCPUs (AMD EPYC), summing to 2.1 min.", "r²SCAN single point for the elastic constants, 8 runs (4 atoms): from 2 s (75 k-points) to 5 s (245 k-points) on 4 vCPUs (AMD EPYC), summing to 24 s.", "Together these used 40 vCPU-minutes."]}}